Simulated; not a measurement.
{"formula": "Sn7GeO16", "space_group": "Immm", "property": "point defect", "of": {"defect": "Yb on Sn's site", "site_is_one_of": [["Sn", "2a", 0, 0, 0], ["Sn", "4i", 0, 0, 0.2544], ["Sn", "4j", 0.5, 0, 0.1233], ["Sn", "4j", 0.5, 0, 0.3765]]}, "method": {"name": "r²SCAN supercell at one k-point, searched from several starting structures in PBEsol, corrected for its size, and set against HSE06's band edges", "program": "VASP 6.6.1, with our DFT code for the band edges and the permittivity, and pydefect 0.10.1 for the correction", "known_error": "Levels of a 4f shell weren't checked against measurement, but in r²SCAN Eu's lay 1.1 and 2.9 eV nearer the valence band, in two crystals, than an empirical model of spectra puts them; formation energies were 0.5 eV off for Schottky and Frenkel pairs, nearly all in halides, and a like calculation of neutral oxygen vacancies was 0.8 eV off."}, "notes": ["Each charge's spin was chosen in PBEsol, at a k-point that splits degenerate levels, so a higher one may be the true one. Only the nearest neighbours are listed, so longer bonds may be left out.", "The remaining notes are on the crystal's structure and ground state.", "The gap of an oxide of Zn, Cd, In or tetravalent Sn in r²SCAN is often half the real one."], "caution": "Some of these results are doubtful; see the notes after them.", "structure": {"cell": {"a": 6.671, "b": 6.682, "c": 12.634}, "sites": [["Sn", "2a", 0, 0, 0], ["Sn", "4i", 0, 0, 0.2544], ["Sn", "4j", 0.5, 0, 0.1233], ["Sn", "4j", 0.5, 0, 0.3765], ["Ge", "2c", 0.5, 0.5, 0], ["O", "4e", 0.3035, 0, 0], ["O", "4f", 0.2051, 0.5, 0], ["O", "8l", 0, 0.1872, 0.3849], ["O", "8l", 0, 0.1944, 0.1268], ["O", "8m", 0.3064, 0, 0.2491]], "relaxed_in": "r²SCAN", "starting_structure": "an ordered model of a disordered alloy, made by putting other elements into a structure from the Materials Project or the Crystallography Open Database and relaxing it with the learned potential PET-OMat"}, "values": {"stable_charges": null, "transition_levels": null, "formation_energy_with_fermi_level_at_valence_band_top_eV": null, "formation_energy_with_fermi_level_in_mid_gap_eV": null}, "ground_state": {"method": "r²SCAN", "program": "our DFT code", "energy_above_hull_meV_per_atom": 20, "magnetic_order": "none"}, "notes_on_the_results": {"notes": ["Charges from 0 to −2 were calculated, in a supercell of 120 atoms whose images lie 12.3 Å apart. There, at one mean-value k-point, away from Γ, VASP relaxed nine defect structures with PBEsol, and then, with r²SCAN, the best at each charge that the defect held. A relaxation stops, often at its first step in the second functional, once it is predicted to gain under 4 meV more in the first or 8 meV in the second, and that gain is counted. One that runs out of steps may have up to 50 meV left. The size correction (after Kumagai and Oba) uses a static permittivity of 9.9 to 13.1 by axis. Of the four sites that Sn has, only three were calculated.", "The band edges are HSE06's, by our DFT code, 2.8 eV apart. Aligned by the mean electrostatic potential, HSE06's valence-band top lies 0.90 eV below r²SCAN's, and its conduction-band bottom 0.17 eV above r²SCAN's, whose gap is 1.76 eV with the supercell's settings. These values leave out spin–orbit coupling, which hardly changes the ground state's gap. Unless it is said below, a deep level stays put while those edges move, so its depth changes by that edge's shift.", "The defect's levels aren't settled, since at a charge of −2 a run didn't finish or didn't settle.", "The study goes on without counting those runs of the defect, so none of the numbers below is settled. That leaves no calculated state at a charge of −2, though one there may be stable. It may lie far lower, so any formation energy below may be far too high, and any charge beyond those that were calculated is a guess. As the Fermi level rises through the gap, the defect's charge goes from 0 to −1. (0/−1) lies 1.18 eV above the valence-band top and 1.66 eV below the conduction-band bottom.", "At a charge of −1, with one unpaired electron and 94% of the atoms' spin on one Yb, it has 6 O at 2.15 to 2.19 Å, where Sn had 6 O at 2.06 Å. At a charge of 0, with two unpaired electrons and 56% of the atoms' spin on one Yb, it has 6 O at 2.12 to 2.16 Å, where Sn had 6 O at 2.06 Å.", "Formation energy, not settled: 2.25 eV with the Fermi level in mid-gap (2.49 eV at the valence-band top and 0.84 eV at the conduction-band bottom), under the conditions of growth that favour the defect most, with chemical potentials, counted from the elements at 0 K, of −7.60 eV for Yb and −3.41 eV for Sn, in equilibrium with O₂ gas at 1000 K and 1 bar, solid SnO₂ from the Materials Project and solid Yb₂Ge₂O₇ from the Materials Project. These energies put the crystal 20 meV per atom above its competing phases of other formulas, which is within the functional's error, so it is taken as level with them, which narrows the chemical potentials' range or fixes them.", "At a charge of 0 the defect can capture an electron from the conduction-band bottom, which frees 1.66 eV. Its luminescence isn't settled, since its levels aren't, so these numbers are only for information. The atoms then move, by 0.6 amu^½ Å in mass-weighted distance, and give 0.38 eV to phonons, so the emission peaks at 1.28 eV. Of that relaxation, 0.24 eV is the correction for the cell's size, mostly for the ions' polarisation beyond it. The motion and its forces are only those within the cell. By the forces that set off that motion, the phonons' mean energy is 79 meV, and so the Huang–Rhys factor is 4.8. That makes the band 0.41 eV wide at half its height in the cold, and 0.43 eV at 300 K. The two states' parabolas cross 1.1 eV up, which is the classical barrier to capture without light. Any error in HSE06's gap passes into these energies.", "At a charge of −2 at least one starting structure didn't settle, or rearranged the whole cell, and is left out. It didn't settle on every site, so a lower one may have been missed. Where Yb has a partly filled d or f shell, its levels are less sure, since r²SCAN misplaces such a shell. Spin–orbit coupling is left out, though it is strong in the f shell of Yb. No run was made at a positive charge, since the search stops where PBEsol shows no level of the defect's own for more holes, so such a state isn't ruled out."]}, "run_times": {"this_property": ["Our DFT code, r²SCAN single point (24 atoms, 32 k-points): 11 s on 4 vCPUs (AMD EPYC).", "Our DFT code, HSE06 single point (24 atoms, 32 k-points): 51 s on 16 vCPUs (AMD EPYC).", "Our DFT code, r²SCAN single point with band energies (24 atoms, 75 k-points, bands at 4 k-points): 14 s on 4 vCPUs (AMD EPYC).", "Our DFT code, r²SCAN DFPT Γ-point phonons, permittivity and Born charges with their ground state (24 atoms, 72 k-points, further k-points of its own for the field's response): 2.2 min on 16 vCPUs (AMD EPYC).", "pydefect, finite-size charge corrections, 5 runs: 2 to 3 s each on 4 vCPUs (AMD EPYC), summing to 12 s.", "Its runs, timed or not, include those on the perfect crystal, and any on an element, but not those behind its hull of competing phases."]}}